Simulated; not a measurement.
{"formula": "NaAgInF6", "space_group": "P4_2nm", "property": "refractive index and optical absorption", "method": {"name": "r²SCAN by independent particles, moved to HSE06's gap, without excitons, local fields, phonons or spin–orbit coupling", "program": "dft", "known_error": "We have no test on magnets, and in our tests on 54 other crystals with direct gaps over 1.2 eV, it missed the refractive index measured below the gap by 3% on average."}, "notes": ["Spin–orbit coupling, which is left out, may change the gap and this spectrum.", "The onsets share the error of HSE06's gap. We have no test on such magnets, and in our tests on 44 magnetic insulators of 3d metals HSE06 missed the measured gap by 0.7 eV on average.", "The remaining notes are on the crystal's structure and ground state.", "r²SCAN can choose the wrong magnetic order, or give one to a crystal that really has none."], "caution": "Some of these results are doubtful; see the notes after them.", "structure": {"cell": {"a": 4.95, "c": 10.475}, "sites": [["Na", "2a", 0, 0, 0], ["Ag", "2a", 0, 0, 0.3318], ["In", "2a", 0, 0, 0.6641], ["F", "4c", 0.19, 0.19, 0.5124], ["F", "4c", 0.1997, 0.1997, 0.8202], ["F", "4c", 0.2077, 0.2077, 0.1668]], "relaxed_in": "r²SCAN", "starting_structure": "a calculated one from the Alexandria database"}, "values": {"refractive_index_at_long_wavelengths": 1.57, "electronic_permittivity": 2.47, "refractive_index_at_589_nm": 1.63, "refractive_index_at_589_nm_by_polarisation": {"across c": 1.66, "along c": 1.57}, "birefringence_at_long_wavelengths": 0.049, "birefringence_at_589_nm": 0.085, "abbe_number": null, "onset_of_direct_absorption_at_1_per_μm_eV": 2.5, "onset_above_band_gap_eV": 0.01, "onset_of_direct_absorption_at_10_per_μm_eV": 3.22, "direct_absorption_at_589_nm_per_μm": 0, "efficiency_of_an_ideal_solar_cell_0.5_μm_thick_by_direct_absorption_percent": 6.1}, "ground_state": {"method": "r²SCAN", "program": "dft", "energy_above_hull_meV_per_atom": 36, "magnetic_order": "antiferromagnetic"}, "notes_on_the_results": {"notes": ["Every transition is moved up by 1.80 eV, which makes the least direct gap 2.50 eV, as in HSE06. That is also its band gap.", "The transition across r²SCAN's least direct gap is forbidden or nearly so: its Kane energy 2|p|²/m is under 0.01 eV. No transition at that point up to 3.0 eV higher has a mean Kane energy of 1 eV.", "The polarisations' onsets lie close together: their spread, from where one reaches 1 per μm to where all do, is 0.04 eV.", "Up to 9 eV, the mean ε₂, smoothed by 0.1 eV, has peaks of 1.9 at 3.3 eV, 1.4 at 5.0 eV and 1.7 at 6.2 eV.", "The mean index rises by 0.0702 from 656 to 486 nm, for an Abbe number of 9.0, which doesn't count, since the crystal absorbs at or near those wavelengths.", "Sunlight (AM1.5G) offers 6.3 mA/cm² above the band gap of 2.50 eV, of which a film 500 nm thick on a mirror, with no reflection at its front, absorbs 3.1. With only the radiative loss of a perfect absorber with that gap, a film's efficiency would be 6.1%. That is as uncertain as the absorption near the edge.", "The shift exceeds the gap that it corrects, so the strength of the absorption near the edge is uncertain. Where that absorption is strong, the index is uncertain too, even at long wavelengths. In a magnet one shift for all transitions is crude, and those within an ion's own shell, which colour many such crystals, are missing.", "The order of its spins splits polarisations that the given structure makes alike, so the spread of the onsets is unsure, and the birefringence may owe something to that order.", "The remaining notes are on the crystal's structure and ground state.", "Without a U, the gap in r²SCAN of a compound with moments on an open d shell can be several times too narrow."]}, "run_times": {"this_property": ["HSE06 single point with band energies (36 atoms, 20 k-points, bands at 6 k-points, spin-polarised): 2.3 min on 32 vCPUs (Intel Xeon).", "r²SCAN single point with independent-particle optics (36 atoms, 72 k-points, 275 bands, k·p interpolation between the k-points, spin-polarised): 4.5 min on 16 vCPUs (Intel Xeon).", "r²SCAN single point with independent-particle optics (36 atoms, 72 k-points, 1 k-point for the optics, 47 empty bands, spin-polarised): 3.9 min on 16 vCPUs (Intel Xeon).", "Together these used 3.5 vCPU-hours."]}}